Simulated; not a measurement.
{"formula": "BaTe2F10", "space_group": "C2/c", "property": "point defect", "of": {"defect": "interstitial H"}, "method": {"name": "r²SCAN+rVV10 supercell at one k-point, searched from several starting structures in PBEsol, relaxed in VASP, given its energies by single points in our DFT code, corrected for its size, and set against HSE06's band edges", "program": "VASP 6.6.1 for the supercells' structures, with our DFT code for their energies, our DFT code for the band edges and the permittivity, and pydefect 0.10.1 for the correction", "known_error": "Hydrogen's levels were 0.07 eV from measured ones on average in eight semiconductors, though in wide gaps it came out deep where a shallow state is also seen; formation energies were 0.5 eV off for Schottky and Frenkel pairs, nearly all in halides, and a like calculation of neutral oxygen vacancies was 0.8 eV off. All those tests but the oxygen vacancies' had VASP's energies for the supercells, and not our DFT code's. The cells weren't relaxed again in our DFT code, which would usually change the energies only slightly. A capture's relaxation and emission peak are more sensitive to that."}, "notes": ["Charges from +1 to −1 were calculated, in a supercell of 78 atoms whose images lie 10.0 Å apart. There, at one mean-value k-point, away from Γ, VASP relaxed twelve defect structures with PBEsol, and then, with r²SCAN+rVV10, the best at each charge that the defect held. A relaxation stops, often at its first step in the second functional, once it is predicted to gain under 4 meV more in the first or 8 meV in the second, and that gain is counted. One that runs out of steps may have up to 50 meV left. The size correction (after Kumagai and Oba) uses a static permittivity of 6.4 to 10.0 by axis.", "Only its likeliest places were calculated, so a lower one may have been missed. Only the nearest neighbours are listed, so longer bonds may be left out. HSE06 often makes so wide a gap too narrow, by a few tenths of an eV or, in the widest, by over 2 eV, so levels may lie further from one edge or both than is given, and one just inside the true gap may be missed. The edges' error also passes into the formation energies of charged states, and of those with a shallow or localised carrier.", "The remaining notes are on the crystal's structure and ground state.", "The gap of a halide in r²SCAN+rVV10 is typically 25 to 35% too narrow, by our tests."], "values": {"host_band_gap_eV": 6.56, "stable_charges": [1, -1], "transition_levels": [{"charges": "+1/-1", "above_valence_band_eV": 3.94, "below_conduction_band_eV": 2.62}], "formation_energy_with_fermi_level_at_valence_band_top_eV": {"+1": -1.92, "0": 2.19, "-1": 5.95}, "formation_energy_with_fermi_level_in_mid_gap_eV": 1.36, "growth_for_these_energies": {"favours_the_defect": "most", "chemical_potentials_from_elements_at_0_K_eV": {"H": -0.71}, "in_equilibrium_with": ["H₂ gas at 1000 K and 1 bar"]}}, "structure": {"cell": {"a": 17.112, "b": 4.816, "c": 9.992, "beta": 111.54}, "sites": [["Ba", "4e", 0, 0.04, 0.25], ["Te", "8f", 0.1606, 0.452, 0.5642], ["F", "8f", 0.061, 0.2538, 0.555], ["F", "8f", 0.0737, 0.4389, 0.8695], ["F", "8f", 0.1094, 0.2747, 0.1522], ["F", "8f", 0.1676, 0.0968, 0.4625], ["F", "8f", 0.2024, 0.2612, 0.7485]], "relaxed_in": "r²SCAN+rVV10", "starting_structure": "a calculated one from the Materials Project"}, "ground_state": {"method": "r²SCAN+rVV10", "program": "our DFT code", "energy_above_hull_meV_per_atom": 0, "magnetic_order": "none"}, "notes_on_the_results": {"notes": ["Aligned by the mean electrostatic potential, HSE06's valence-band top lies 0.64 eV below r²SCAN+rVV10's, and its conduction-band bottom 0.41 eV above r²SCAN+rVV10's, whose gap is 5.51 eV with the supercell's settings. These values leave out spin–orbit coupling, which narrows the ground state's gap by 0.10 eV. Unless it is said below, a deep level stays put while those edges move, so its depth changes by that edge's shift.", "The formation energies and levels are from single points in our DFT code with r²SCAN+rVV10, at the same k-point, on the structures that VASP relaxed: the perfect cell's and the defect's at charges of +1, 0 and −1. The elements' energies are our DFT code's too, as the chemical potentials are. The structures, the spins, the orbitals that decide which states count and the relaxation that follows a capture are VASP's. So are r²SCAN's own gap and band edges above, and the energy by which the perfect crystal traps a carrier, which therefore compares only roughly with the energies here.", "The level (+1/−1) takes more than one electron at once (negative U), and there the charge 0 lies 0.17 eV higher.", "At a charge of +1, it has 2 F at 1.10 to 1.19 Å. At a charge of −1, it has 1 Te at 1.70 Å, and one F atom has moved 1.0 Å away from it.", "H₂ is taken as no richer than at 1000 K and 1 bar, and all else is at 0 K. Steam and hydrogen's other gaseous compounds are counted only as solids at 0 K, so in a crystal that hydrogen reduces easily the true formation energy is higher. With the Fermi level less than 1.92 eV above the valence-band top, or less than 0.60 eV below the conduction-band bottom, its energy is below zero, so it would form until it had pushed the Fermi level back.", "At one or more charges, the potentials at the distant atoms, on which the correction for the supercell's size is aligned, disagree among themselves. So that correction is unusually uncertain there, and the values that it's likeliest to spoil aren't given."]}, "run_times": {"this_property": ["Our DFT code, r²SCAN single point (26 atoms, 30 k-points): 13 s on 4 vCPUs (AMD EPYC).", "Our DFT code, r²SCAN single point (26 atoms, 108 k-points): 18 s on 16 vCPUs (AMD EPYC).", "Our DFT code, r²SCAN single point with band energies, 3 runs (26 atoms, 30 k-points): from 12 s (bands at 33 k-points) to 14 s (bands at 67 k-points) on 16 vCPUs (AMD EPYC), summing to 39 s.", "Our DFT code, HSE06 single point with band energies (26 atoms, 16 k-points, bands at 4 k-points): 2.2 min on 16 vCPUs (AMD EPYC).", "Our DFT code, r²SCAN single point with band energies (26 atoms, 60 k-points, bands at 4 k-points): 23 s on 4 vCPUs (Intel Xeon 6975P-C).", "Our DFT code, r²SCAN DFPT Γ-point phonons, permittivity and Born charges with their ground state (26 atoms, 30 k-points, further k-points of its own for the field's response): 77 s on 16 vCPUs (AMD EPYC).", "pydefect, finite-size charge corrections, 13 runs: 2 to 4 s each on 4 vCPUs, summing to 38 s.", "Our DFT code, r²SCAN+rVV10 single point, 4 runs (1 k-point): from 13 s (78 atoms) to 2.2 min (79 atoms, spin-polarised) on 4 vCPUs (Intel Xeon), summing to 3.4 min.", "Our DFT code, r²SCAN+rVV10 single point with band energies (26 atoms, 60 k-points, bands at 4 k-points): 56 s on 4 vCPUs (Intel Xeon).", "Its runs, timed or not, include those on the perfect crystal, and any on an element, but not those behind its hull of competing phases."]}}